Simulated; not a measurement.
{"formula": "Ti2VNi12Al", "space_group": "P-6m2", "property": "orbital make-up of the electronic states", "method": {"name": "r²SCAN, with Löwdin's projections of the states", "program": "our DFT code", "known_error": "In our tests on 61 crystals, our DFT code and VASP agreed within 0.05 eV on a centre and 1 point on a share nine times in ten, but another choice of orbitals often changes a share by 10 to 60% of itself, and typically moves a centre by 0.1 eV, or by 0.3 for an early metal's d and 0.7 for a metal's p."}, "notes": ["Our DFT code projects the states on free atoms' orbitals, made orthogonal by Löwdin's method, and our own script averages over energy, so counts and shares are approximate.", "A shell's centre is the mean energy of the middle 80% of its filled states, over all its element's atoms, and its marks are the means around their 10% and 90% points. Its count includes its share of the bonds, so a formally empty shell has one too.", "Energies are from the Fermi level, and states are counted down to −12 eV, or −17 for Ti 3d, V 3d and Al 3p. A shell may have gaps between its marks, so its centre is a mean and needn't be a level. Weight in a distant band can pull a mark far out, and the centre too.", "Densities of states are of both spins, and are converged to about 5%, except beside narrow peaks and in dips. Those at the Fermi level are averaged over about 0.1 eV, so beside a steep edge they take in its tail.", "The rest of the states lies in shells that aren't named, such as most elements' outer s, or in no orbital, as between the atoms. Most metals' empty p shells aren't projected on, so their neighbours' counts and shares take in part of that weight."], "structure": {"cell": {"a": 5.019, "c": 8.161}, "sites": [["Ti", "2g", 0, 0, 0.251], ["V", "1c", "1/3", "2/3", 0], ["Ni", "3j", 0.828, 0.172, 0], ["Ni", "3k", 0.1721, 0.8279, 0.5], ["Ni", "6n", 0.4982, 0.5018, 0.2467], ["Al", "1f", "2/3", "1/3", 0.5]], "relaxed_in": "r²SCAN", "starting_structure": "a calculated one, made by putting other elements into a structure from the Materials Project or the Crystallography Open Database and relaxing it with the learned potential PET-OMat"}, "values": {"filled_shells": {"Ti 3d": {"electrons_per_atom": 3.0, "centre_eV": -2.89, "lower_mark_eV": -4.9, "upper_mark_eV": -1.0}, "V 3d": {"electrons_per_atom": 3.9, "centre_eV": -2.96, "lower_mark_eV": -4.8, "upper_mark_eV": -1.1}, "Ni 3d": {"electrons_per_atom": 8.8, "centre_eV": -2.33, "lower_mark_eV": -4.1, "upper_mark_eV": -0.9}, "Al 3p": {"electrons_per_atom": 2.6, "centre_eV": -4.43, "lower_mark_eV": -6.8, "upper_mark_eV": -1.7}}, "states_at_the_fermi_level_per_eV_per_atom": 0.18, "mean_states_per_eV_per_atom_in_ranges_from_the_fermi_level": {"−1.5 to 0 eV": 1.35, "−0.3 to 0 eV": 0.1, "0 to 0.3 eV": 0.6, "0 to 1.5 eV": 0.89}, "shares_at_the_fermi_level_percent": {"Ni 3d": 60, "V 3d": 14, "Al 3p": 5, "Ti 3d": 5, "the rest": 16}, "states_at_the_fermi_level_per_eV_per_atom_of_its_element": {"Ti 3d": 0.075, "V 3d": 0.4, "Ni 3d": 0.14, "Al 3p": 0.15}}, "ground_state": {"method": "r²SCAN", "program": "our DFT code", "energy_above_hull_meV_per_atom": 5, "magnetic_order": "none"}, "notes_on_the_results": {"notes": ["Within 1.5 eV of the Fermi level the density of states, per eV and atom and averaged over about 0.1 eV, is highest (2.48) at −1.25 eV. Within 1.5 eV of the Fermi level it is lowest (0.091) at −0.15 eV."]}, "run_times": {"this_property": ["Our DFT code, r²SCAN single point with density of states (16 atoms, 320 k-points, 1,800-point k-mesh for the density of states): 49 s on 16 vCPUs (AMD EPYC)."]}}